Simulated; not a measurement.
{"formula": "CeIr2", "space_group": "Fd-3m", "property": "a calculation that gave no result", "of": {"calculation": "a metal's optical spectrum", "settings": {"wavelength": 633, "thickness": 10, "windows": true}}, "method": {"name": "a metal's optical spectrum, for the crystal as relaxed in r²SCAN", "program": "dft"}, "notes": ["The remaining notes are on the crystal's structure and ground state.", "r²SCAN leaves the 4f electron of trivalent Ce at the Fermi level, which can make an insulator a metal. A partly filled 4f shell has several states in r²SCAN, and a calculation can end in one that is up to 0.1 eV per atom above the lowest."], "caution": "The crystal's structure or ground state is in some doubt; see the notes after the results.", "structure": {"origin_choice": 2, "cell": {"a": 7.584}, "sites": [["Ce", "8a", 0.125, 0.125, 0.125], ["Ir", "16d", 0.5, 0.5, 0.5]], "relaxed_in": "r²SCAN", "starting_structure": "a calculated one from the Materials Project"}, "ground_state": {"method": "r²SCAN", "program": "dft", "energy_above_hull_meV_per_atom": 0, "magnetic_order": "ferromagnetic", "kind_of_order_is_decided_in_this_method": false}, "notes_on_the_results": {"notes": ["The electrons settled in another state when the spectrum was calculated.", "The remaining notes are on the crystal's structure and ground state.", "The magnetic order is undecided, since the lowest states are too close to rank with confidence. DFT often gives a metal weak moments that the real one lacks, so this one's may not be real."]}, "run_times": {"this_calculation": ["r²SCAN single point with independent-particle optics (6 atoms, 9×9×9 k-mesh, 77 empty bands, spin-polarised): 4.6 min on 4 vCPUs (AMD EPYC)."]}}